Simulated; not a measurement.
{"formula": "SrYF5", "space_group": "C2/c", "property": "point defect", "of": {"defect": "interstitial F"}, "method": {"name": "r²SCAN supercell at one k-point, searched from several starting structures in PBEsol, relaxed in VASP, given its energies by single points in our DFT code, corrected for its size, and set against HSE06's band edges", "program": "VASP 6.6.1 for the supercells' structures, with our DFT code for their energies, our DFT code for the band edges and the permittivity, and pydefect 0.10.1 for the correction", "known_error": "This sort of defect wasn't checked systematically, but donors' levels deeper than 0.1 eV were 0.4 eV from measured ones on average, and anion vacancies' 0.6 eV; formation energies were 0.5 eV off for Schottky and Frenkel pairs, nearly all in halides, and a like calculation of neutral oxygen vacancies was 0.8 eV off. All those tests but the oxygen vacancies' had VASP's energies for the supercells, and not our DFT code's. The cells weren't relaxed again in our DFT code, which would usually change the energies only slightly. A capture's relaxation and emission peak are more sensitive to that."}, "notes": ["Charges from +1 to −1 were calculated, in a supercell of 56 atoms whose images lie 9.8 Å apart. There, at one mean-value k-point, away from Γ, VASP relaxed eleven defect structures with PBEsol, and then, with r²SCAN, the best at each charge that the defect held. A relaxation stops, often at its first step in the second functional, once it is predicted to gain under 4 meV more in the first or 8 meV in the second, and that gain is counted. One that runs out of steps may have up to 50 meV left. The size correction (after Kumagai and Oba) uses a static permittivity of 8 to 32 by axis.", "The remaining notes are on the crystal's structure and ground state.", "The gap of a halide in r²SCAN is typically 25 to 35% too narrow, by our tests."], "caution": "Some of these results are doubtful; see the notes after them.", "structure": {"cell": {"a": 4.289, "b": 15.66, "c": 5.673, "beta": 93.2}, "sites": [["Sr", "4e", 0, 0.1766, 0.25], ["Y", "4e", 0, 0.4239, 0.25], ["F", "4e", 0, 0.8757, 0.25], ["F", "8f", 0.0081, 0.3106, 0.0007], ["F", "8f", 0.2354, 0.4617, 0.6028]], "relaxed_in": "r²SCAN", "starting_structure": "a calculated one, made by putting other elements into a structure from the Materials Project or the Crystallography Open Database and relaxing it with the learned potential PET-OMat"}, "values": {"host_band_gap_eV": 9.48, "stable_charges": [1, 0, -1], "transition_levels": [{"charges": "+1/0", "above_valence_band_eV": 1.09, "below_conduction_band_eV": 8.4}, {"charges": "0/-1", "above_valence_band_eV": 2.1, "below_conduction_band_eV": 7.39}], "formation_energy_with_fermi_level_at_valence_band_top_eV": {"+1": 1.01, "0": 2.1, "-1": 4.2}, "formation_energy_with_fermi_level_in_mid_gap_eV": -0.54, "growth_for_these_energies": {"favours_the_defect": "most", "chemical_potentials_from_elements_at_0_K_eV": {"F": -1.09}, "in_equilibrium_with": ["the phases into which the crystal would decompose, in its place", "F₂ gas at 1000 K and 1 bar"]}, "opposite_growth": {"chemical_potentials_from_elements_at_0_K_eV": {"F": -5.98}, "in_equilibrium_with": ["the phases into which the crystal would decompose, in its place", "elemental Y", "solid YF₃ from the Materials Project"], "adds_to_formation_energy_eV": 4.89}, "unpaired_electrons": {"+1": 0, "0": 1, "-1": 0}, "capture_of_a_carrier": {"charge_before": 0, "captures": "electron", "zero_phonon_line_eV": 7.39, "relaxation_energy_eV": 3.25, "mean_phonon_energy_meV": null, "huang_rhys_factor": null, "classical_barrier_to_nonradiative_capture_eV": null, "emission_peak_if_radiative_eV": 4.14, "emission_width_at_300_K_eV": 1.08}}, "ground_state": {"method": "r²SCAN", "program": "our DFT code", "energy_above_hull_meV_per_atom": 16, "magnetic_order": "none"}, "notes_on_the_results": {"notes": ["Aligned by the mean electrostatic potential, HSE06's valence-band top lies 1.06 eV below r²SCAN's, and its conduction-band bottom 0.38 eV above r²SCAN's, whose gap is 8.04 eV with the supercell's settings. Unless it is said below, a deep level stays put while those edges move, so its depth changes by that edge's shift.", "The formation energies and levels are from single points in our DFT code with r²SCAN, at the same k-point, on the structures that VASP relaxed: the perfect cell's and the defect's at charges of +1, 0 and −1. The elements' energies are our DFT code's too, as the chemical potentials are. The structures, the spins, the orbitals that decide which states count and the relaxation that follows a capture are VASP's. So are r²SCAN's own gap and band edges above, and the energy by which the perfect crystal traps a carrier, which therefore compares only roughly with the energies here.", "At a charge of −1, it has 2 Y at 2.17 to 2.35 Å, 6 F at 2.35 to 2.59 Å and 1 Sr at 2.37 Å. At a charge of 0, with one unpaired electron and 85% of the atoms' spin on two F, it has 2 F at 1.92 to 2.12 Å. At a charge of +1, it has 2 F at 1.67 to 1.75 Å.", "These energies put the crystal 16 meV per atom above its competing phases of other formulas, which is within the functional's error, so it is taken as level with them, which narrows the chemical potentials' range or fixes them. From its element at 0 K, whatever else that would form, it costs 1.09 eV less.", "At a charge of 0 the defect can capture an electron from the conduction-band bottom, which frees 7.39 eV. The atoms then rearrange, by 15.2 amu^½ Å in mass-weighted distance, and give 3.25 eV to phonons, so the emission peaks at 4.14 eV. Of that relaxation, 0.73 eV is the correction for the cell's size, mostly for the ions' polarisation beyond it. The motion and its forces are only those within the cell. An atom moves by 1.5 Å or more, so that distance is too long if a like site lies nearer. By the forces that set off that motion, the phonons' mean energy is 45 meV, and so the Huang–Rhys factor is 72. That makes the band 0.90 eV wide at half its height in the cold, and 1.08 eV at 300 K. The two states' parabolas cross 1.3 eV up, which is the classical barrier to capture without light. Any error in HSE06's gap passes into these energies. One pair of parabolas doesn't describe so long a move, so the phonons' energy, the Huang–Rhys factor and the barrier can't be trusted. The electron is taken from its band's edge, though by this method it first traps itself in this crystal, by 1.15 eV, which would lower the zero-phonon line by as much. In our tests in GaN, this method's emission peaks were 0.15 to 0.9 eV too low.", "F₂ is taken as no richer than at 1000 K and 1 bar, and all else is at 0 K. With the Fermi level less than 5.29 eV below the conduction-band bottom its energy is below zero, so it would form until it had pushed the Fermi level back.", "By this method, the last hole at a charge of +1 is bound hardly more deeply, if at all, than one that traps itself in the perfect crystal, which gains 1.85 eV with its self-interaction avoided. So it may belong or pass to the host, and that charge may not be stable. Each charge's spin was chosen at a k-point that splits degenerate levels, and in PBEsol unless another came close there, so a higher one may be the true one. Only its likeliest places were calculated, so a lower one may have been missed. Only the nearest neighbours are listed, so longer bonds may be left out. HSE06 often makes so wide a gap too narrow, by a few tenths of an eV or, in the widest, by over 2 eV, so levels may lie further from one edge or both than is given, and one just inside the true gap may be missed. The edges' error also passes into the formation energies of charged states, and of those with a shallow or localised carrier."]}, "run_times": {"this_property": ["Our DFT code, r²SCAN single point (14 atoms, 48 k-points): 7 s on 4 vCPUs (AMD EPYC).", "Our DFT code, HSE06 single point with band energies (14 atoms, 36 k-points, bands at 3 k-points): 39 s on 16 vCPUs (AMD EPYC).", "Our DFT code, r²SCAN single point with band energies (14 atoms, 108 k-points, bands at 4 k-points): 11 s on 4 vCPUs (AMD EPYC).", "Our DFT code, r²SCAN DFPT Γ-point phonons, permittivity and Born charges with their ground state (14 atoms, 48 k-points, further k-points of its own for the field's response): 29 s on 16 vCPUs (AMD EPYC).", "pydefect, finite-size charge corrections, 14 runs: 2 to 3 s each on 4 vCPUs, summing to 30 s.", "Our DFT code, r²SCAN single point, 4 runs (1 k-point): from 7 s (56 atoms) to 53 s (57 atoms, spin-polarised) on 4 vCPUs (Intel Xeon), summing to 2.1 min.", "Its runs, timed or not, include those on the perfect crystal, and any on an element, but not those behind its hull of competing phases."]}}